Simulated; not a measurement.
{"subject": "Diffusion of one Ru adatom on Au(100)", "series": ["Adatoms on Au(100), in which the adatom changes", "Ru adatoms on metals' fcc (100) faces, in which the substrate's metal changes"], "substrate": "The cell has Au₈₀ and one adatom, in 11.60 × 11.60 Å at 90°, and is 23.7 Å high. It was cut from the fcc crystal (a = 4.101 Å in r²SCAN+rVV10), with close-packed rows along x, and its lowest 32 atoms are held. The clean slab was relaxed in each semilocal method, also from one random shake, which found nothing lower by over 0.02 eV. No other reconstruction was tried, whatever the real face does.", "method": {"r²SCAN+rVV10": "Plane-wave PAW in the DFT code, with a cutoff of 450 eV (the middle of a smooth one), 3 × 3 k-points centred on Γ, Gaussian smearing of 0.15 eV extrapolated to zero, and a dipole correction. Spin is collinear, with a free moment. Each site and saddle is converged to 0.03 eV/Å on DFT's own forces, and each saddle's DFT curvature along its path is negative or nearly zero, unless a doubt says otherwise. Forces had an SCF tolerance of 1e-6 eV an atom, which is looser than the default. Each energy had the default, and the program's search for lower electronic states.", "PBEsol": "Converged in the same way at its own lattice constant (-0.4%), with a cutoff of 420 eV. Its points began at r²SCAN+rVV10's, and it had no search of its own for other sites or paths.", "RPBE": "Converged in the same way at its own lattice constant (+2.4%), with a cutoff of 420 eV. Its points began at r²SCAN+rVV10's, and it had no search of its own for other sites or paths.", "search": "The learned potential PET-MAD-S v1.6.0 and then PET-OMat-S v1.0.0, corrected to this case's 16 r²SCAN+rVV10 points, proposed the structures. From 5 unlike places it found 1 site and traced 1 path between sites, and 2 exchanges with one surface atom, of which DFT followed the lowest if it came within about 0.6 eV of the hops. Every energy here is DFT's, but which sites a saddle joins, and the stability of each point in other directions, rest on that corrected potential.", "left_out": "The energies have no zero-point or thermal part, and no spin–orbit coupling. The cell is neutral, and the surface has no defects but those named."}, "known_errors": ["Against 87 measured barriers on flat faces, mostly of metals, r²SCAN+rVV10's median error is 26% (0.08 eV), more often too high than too low, which misses our mark of 20%. Between cases that share an adatom or a substrate and differ by over 0.1 eV, it has the right order in 169 of 186 pairs, with a mean error of 47% of the mean difference. The measurements have errors too, and those of different laboratories sometimes differ severalfold. On the 67 that all three have, the median errors are 25% in r²SCAN+rVV10, 26% in PBEsol and 19% in RPBE.", "Against 26 measured adsorption energies of metal atoms, nearly all on metals, r²SCAN+rVV10's median error is 26% (0.53 eV; always guessing the measured median gives 15%), and it binds too strongly in 21. That misses our mark of 10%.", "A harder search from other starts, begun on another potential, was made for 24 random cases of this sort. It changed none of 31 barriers by over 0.03 eV, and 2 more had a value in only one of the searches. Rearranged structures are only met by chance, and it met one over 0.1 eV below the usual search's lowest in 1 of those cases. In one its lowest site was 1.6 eV (20%) higher.", "In 15 random cases on flat metals, two more layers with a finer k-mesh and more vacuum changed barriers by a mean of 0.01 eV (2% of their mean size) and at most 0.03 eV, and adsorption energies by a mean of 0.04 eV (1% or less of their mean size) and at most 0.14 eV. In 1 case the larger cell gave no barrier. In one more the two cells' lowest sites were unlike structures, 2.8 eV apart.", "In 11 random cases on flat metals, a wider cell changed barriers by a mean of 0.01 eV (3% of their mean size) and at most 0.07 eV, and adsorption energies by a mean of 0.04 eV (1% of their mean size) and at most 0.11 eV. In one more the two cells' lowest sites were unlike structures, 1.1 eV apart."], "meanings": "An adsorption energy is from the clean slab and the free atom, and is negative where the atom binds. A barrier for hopping is the highest saddle on the lowest route that was found from the adatom's lowest site to a copy of it, less that site's energy. A structure counts as rearranged, and not as a site, if an atom of the slab has left its place, or if the adatom lies over 2 Å below where it would touch the slab from above (by covalent radii). In an exchange the adatom takes a surface atom's place, and that atom becomes the adatom. Its barrier also counts from the lowest site.", "doubts": ["Some of these results are doubtful; see the notes after them."], "energies_eV": {"barrier for hopping, in the easiest direction": {"r²SCAN+rVV10": 1.147, "PBEsol": 1.395, "RPBE": 1.145}, "barrier for exchange with a surface atom": {"r²SCAN+rVV10": 0.271, "PBEsol": 0.274, "RPBE": 0.162}, "adsorption energy": {"r²SCAN+rVV10": -4.018, "PBEsol": -4.602, "RPBE": -3.262}, "adsorption energy in the rearranged structure": {"r²SCAN+rVV10": -4.48}}, "agreement_between_methods": ["The barrier for hopping spans 0.250 eV among these 3 methods, or 20% of their mean size.", "The adsorption energy spans 1.340 eV among these 3 methods, or 34% of their mean size.", "Of the easiest hop and exchange, exchange is lower in r²SCAN+rVV10, PBEsol and RPBE.", "They agree on the sign of each energy that more than one of them gives."], "rates_per_second": {"about": "At 25, 100, 250 and 400 °C, for crossing one copy of that saddle from the site that its barrier counts from, by transition-state theory with no tunnelling or recrossing. Every method takes r²SCAN+rVV10's prefactors, which treat the adatom alone, on a held slab, as a quantum harmonic oscillator. The prefactors haven't been checked against measurements, and an error of 0.1 eV in a barrier changes a rate 49-fold at 25 °C and 5.6-fold at 400 °C.", "hopping, in the easiest direction": {"prefactor": "4.8e12, 4.7e12, 4.7e12, 4.7e12 (from vibrations of 3.8, 4.6 and 4.6 THz at the site, and 3.8 and 4.5 THz across the saddle)", "r²SCAN+rVV10": "2.0e-7, 1.5e-3, 4.2e1, 1.2e4", "PBEsol": "1.3e-11, 6.8e-7, 1.7e-1, 1.7e2", "RPBE": "2.1e-7, 1.6e-3, 4.4e1, 1.3e4", "fastest_over_slowest": "1.7e4, 2.4e3, 2.6e2, 74"}, "exchange with a surface atom": {"prefactor": "4.8e12, 4.7e12, 4.7e12, 4.7e12 (assumed to be that for hopping in the easiest direction, so these rates may be tenfold off or more)", "note": "The barrier is under 3 kT from 400 °C in RPBE. The motion is then no longer by separate hops, and the rate is only a scale.", "r²SCAN+rVV10": "1.3e8, 1.0e9, 1.2e10, 4.4e10", "PBEsol": "1.1e8, 9.4e8, 1.1e10, 4.2e10", "RPBE": "8.7e9, 3.1e10, 1.3e11, 2.9e11", "fastest_over_slowest": "78, 33, 12, 6.9"}}, "routes_in_r²SCAN+rVV10": {"barrier for hopping, in the easiest direction": "Routes of this height span the whole plane. On the corrected potential one of them has 1 move, of 2.9 Å, and advances by (2.9, 0.0) Å.", "barrier for exchange with a surface atom": "On the corrected potential the Au atom that is pushed out ends 4.1 Å from where the adatom was."}, "sites_and_saddles_in_r²SCAN+rVV10": {"lowest site": {"place": "a fourfold hollow", "nearest_neighbours_A": "4 Au at 2.61, 1 Au at 3.02", "height_over_the_clean_slab's_outermost_atom_A": 1.26, "most_displaced_atom_of_the_slab": "Au, by 0.28 Å", "adatom's_Bader_charge_e": 0.45, "adatom's_Hirshfeld_moment_muB": 2.56, "cell's_moment_muB": 2.66, "change_in_the_work_function_eV": -0.23, "atoms_around_the_adatom_A": "Ru 0.00 0.00 0.00; Au 1.64 1.64 -1.20; Au 1.64 -1.64 -1.20; Au -1.64 -1.64 -1.20; Au -1.64 1.64 -1.20; Au 0.00 0.00 -3.02"}, "saddle of the hop": {"energy_over_the_lowest_site_eV": 1.147, "place": "a bridge", "nearest_neighbours_A": "2 Au at 2.55", "height_over_the_clean_slab's_outermost_atom_A": 1.88, "most_displaced_atom_of_the_slab": "Au, by 0.23 Å", "adatom's_Bader_charge_e": 0.44, "adatom's_Hirshfeld_moment_muB": 2.92, "cell's_moment_muB": 2.96, "change_in_the_work_function_eV": -0.51, "adatom's_rough_share_of_the_motion_along_the_path": 0.9, "atoms_around_the_adatom_A": "Ru 0.00 0.00 0.00; Au 0.00 1.68 -1.92; Au 0.00 -1.68 -1.92; Au -2.87 1.44 -1.83; Au 2.87 1.44 -1.83; Au 2.87 -1.44 -1.83; Au -2.87 -1.44 -1.83; Au 1.43 0.00 -3.89; Au -1.43 0.00 -3.89"}, "saddle of the exchange": {"energy_over_the_lowest_site_eV": 0.271, "nearest_neighbours_A": "3 Au at 2.58, 1 Au at 2.75, 1 Au at 2.82", "height_over_the_clean_slab's_outermost_atom_A": 0.73, "most_displaced_atom_of_the_slab": "Au, by 1.57 Å, with its neighbours 1 Ru at 2.58, 2 Au at 2.63, 1 Au at 2.86, 1 Au at 2.92 Å", "adatom's_Bader_charge_e": 0.52, "adatom's_Hirshfeld_moment_muB": 2.53, "cell's_moment_muB": 2.71, "change_in_the_work_function_eV": -0.06, "adatom's_rough_share_of_the_motion_along_the_path": 0.5, "atoms_around_the_adatom_A": "Ru 0.00 0.00 0.00; Au -1.82 -1.82 0.16; Au 2.21 -1.15 -0.68; Au -1.15 2.21 -0.68; Au 0.46 0.46 -2.67; Au 1.93 1.93 -0.69; Au 0.56 -2.36 -2.68; Au -2.36 0.56 -2.68; Au -0.64 -4.01 -0.71; Au -4.01 -0.64 -0.71"}, "end of the exchange": {"nearest_neighbours_A": "1 Au at 2.66, 1 Au at 2.79, 4 Au at 2.80, 1 Au at 2.81, 2 Au at 3.06", "height_over_the_clean_slab's_outermost_atom_A": -0.1, "most_displaced_atom_of_the_slab": "Au, by 2.54 Å, with its neighbours 1 Ru at 2.66, 2 Au at 2.70, 1 Au at 2.72 Å", "place": "in the place of the atom that it pushed out", "adatom's_Bader_charge_e": 0.47, "adatom's_Hirshfeld_moment_muB": 2.04, "cell's_moment_muB": 2.09, "change_in_the_work_function_eV": -0.05, "atoms_around_the_adatom_A": "Ru 0.00 0.00 0.00; Au -1.47 -1.47 1.66; Au 1.39 1.39 -1.97; Au -0.05 2.79 0.10; Au 2.79 -0.05 0.10; Au 1.37 -1.50 -1.93; Au -1.50 1.37 -1.93; Au -1.50 -1.50 -1.84; Au -3.05 0.10 0.15; Au 0.10 -3.06 0.15; Au -0.06 -0.07 -3.99; Au 2.84 2.84 0.10; Au -2.95 2.90 0.10; Au 2.90 -2.95 0.10"}}, "clean_surface": {"work_function_eV": {"r²SCAN+rVV10": 5.12, "PBEsol": 5.16, "RPBE": 4.89}, "top_layer's_d_band_centre_from_the_Fermi_level_eV": {"r²SCAN+rVV10": {"Au": -3.55}}}, "free_atom": {"moment_muB": {"r²SCAN+rVV10": 4.0, "PBEsol": 4.0, "RPBE": 4.0}}, "notes_on_the_results": {"doubts": ["The search met a structure in which the atom has gone beneath the surface, or displaced or reacted with its atoms, and which is 0.46 eV lower in r²SCAN+rVV10. So any barriers are those of a metastable adatom. In r²SCAN+rVV10 that structure is the exchange's end."]}, "run_times": ["r²SCAN+rVV10 relaxation of a bulk metal in the DFT code (1 atoms): 8 s on 8 vCPUs (AMD EPYC).", "r²SCAN+rVV10 relaxation of a clean slab (80 atoms): 464 s on 16 vCPUs (AMD EPYC).", "search for sites and paths on the learned potential PET-MAD-S v1.6.0 (81 atoms): 369 s on 8 vCPUs (AMD EPYC).", "r²SCAN+rVV10 single points that steer the search in the DFT code, 3 runs (81 atoms): 321 to 376 s each on 16 vCPUs (AMD EPYC, Intel Xeon).", "search for sites and paths on the learned potential PET-OMat-S v1.0.0, corrected to the DFT points so far, 2 runs (81 atoms): 123 to 219 s each on 8 vCPUs (AMD EPYC, Intel Xeon).", "r²SCAN+rVV10 points that settle a minimum, and its search for lower states, in the DFT code, 2 runs (81 atoms): 511 to 1,094 s each on 16 vCPUs (AMD EPYC, Intel Xeon).", "r²SCAN+rVV10 points that settle a saddle, and its search for lower states, in the DFT code, 2 runs (81 atoms): 799 to 2,194 s each on 16 vCPUs (AMD EPYC, Intel Xeon).", "r²SCAN+rVV10 single point of a clean slab, with the search for lower states, in the DFT code (80 atoms): 709 s on 16 vCPUs (Intel Xeon).", "r²SCAN+rVV10 states of a free atom in the DFT code (1 atoms): 40 s on 8 vCPUs (AMD EPYC).", "r²SCAN+rVV10 single points for the adatom's vibrations in the DFT code, 2 runs (81 atoms): 1,187 to 1,959 s each on 16 vCPUs (AMD EPYC, Intel Xeon).", "PBEsol relaxation of a bulk metal in the DFT code (1 atoms): 7 s on 8 vCPUs (AMD EPYC).", "PBEsol relaxation of a clean slab, 2 runs (80 atoms): 29 to 380 s each on 16 vCPUs (AMD EPYC, Intel Xeon).", "PBEsol single point of a clean slab, with the search for lower states, in the DFT code (80 atoms): 315 s on 16 vCPUs (Intel Xeon).", "PBEsol states of a free atom in the DFT code (1 atoms): 14 s on 8 vCPUs (AMD EPYC).", "PBEsol points that settle a minimum, and its search for lower states, in the DFT code (81 atoms): 406 s on 16 vCPUs (Intel Xeon).", "PBEsol points that settle a saddle, and its search for lower states, in the DFT code, 2 runs (81 atoms): 551 to 659 s each on 16 vCPUs (AMD EPYC).", "RPBE relaxation of a bulk metal in the DFT code (1 atoms): 7 s on 8 vCPUs (AMD EPYC).", "RPBE relaxation of a clean slab, 2 runs (80 atoms): 28 to 1,158 s each on 16 vCPUs (AMD EPYC, Intel Xeon).", "RPBE single point of a clean slab, with the search for lower states, in the DFT code (80 atoms): 595 s on 16 vCPUs (Intel Xeon).", "RPBE states of a free atom in the DFT code (1 atoms): 16 s on 8 vCPUs (AMD EPYC).", "RPBE points that settle a minimum, and its search for lower states, in the DFT code (81 atoms): 807 s on 16 vCPUs (Intel Xeon).", "RPBE points that settle a saddle, and its search for lower states, in the DFT code, 2 runs (81 atoms): 613 to 1,168 s each on 16 vCPUs (Intel Xeon)."]}